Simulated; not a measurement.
{"film": "Rh", "face": "Rh(211)", "precursor": "RhCp(CO)2", "co_reactants": ["CH3OH"], "abbreviations": {"CpH": "cyclopentadiene, C5H6", "Cp": "cyclopentadienyl, C5H5"}, "about": "A calculated cycle of thermal atomic layer deposition (ALD), in growth on one face of the film itself, so it says nothing of nucleation on another material. Its values are calculated, and use a measurement only where they say so. The precursor and the process may never have been tried, and volatility wasn't calculated. * marks an adsorbed species, (g) a gas and (s) a solid. Formulas show which atoms are joined, and no multiple bonds.", "caveat": "In rev-vdW-DF2's tests of this slab with Cl, CO and an adatom, a finer k-mesh than the energies' moved an energy of adsorption by up to 0.02 eV (1.3%), a wider cell (where the site was the same) by 0.006 eV (0.4%), and more held layers by 0.03 eV (1.7%), where the percentages are of those energies' mean size. The clean slab has no moment in rev-vdW-DF2, but r²SCAN+rVV10 has a magnetic state that is 2 meV an atom lower, which isn't used.", "series": ["Thermal ALD on Rh(211) with CH3OH, in which the metal's precursor changes", "Thermal ALD on Rh(211) from RhCp(CO)2, in which the co-reactant changes", "Thermal ALD from RhCp(CO)2 and CH3OH, in which the film or its face changes"], "conditions": "RhCp(CO)2 at 10 Pa for 2 s, then CH3OH at 100 Pa for 10 s, each followed by 5 s in vacuum.", "method": {"slab": "The slab was cut from the crystal at rev-vdW-DF2's lattice (a = 3.811 Å), and is 8.4 Å thick, with its lowest 50% of atoms held. It has (111) terraces three atoms wide, between (100) steps.", "dft": "Plane-wave PAW DFT in our DFT code. Each adsorbed fragment and each step was calculated alone on a slab about 11 to 14 Å wide. Learned potentials proposed poses and paths, and rev-vdW-DF2 gave the structures and the adsorbates' harmonic vibrations. r²SCAN+rVV10, optB88-vdW and RPBE are single points on those. optB88-vdW is close kin to rev-vdW-DF2, so their agreement shows little. RPBE has no dispersion, and can leave a molecule unbound on those structures, which acts as a false barrier to its landing, so its kinetics means little for bulky precursors.", "network": "The steps were listed by rule: the loss of each ligand, the scissions of small fragments, chosen transfers of H and of ligands, and the ways to volatile products. A step outside that list may be faster. A metal complex or silane that any of our cycles doses is taken only in the pose in which it lands, even where a step makes it on the face. Some have a form that is lower by 0.2 to about 2 eV, so such a step can be far too slow. A larger ligand breaks down only by the one or two routes that a rough search with the learned potential PET-MAD found easiest, and takes H in one order. That choice matters: for one Ru precursor, adding other cycles' carbon fragments cut the growth 7 to 600 times, and the precursor's own deposition thousands of times.", "rates": "Harmonic transition-state theory, on the adsorbates' own modes less a saddle's lowest, with those under 50 cm⁻¹ raised to that, and ideal gases with their full entropy. There's no tunnelling, and equivalent paths count once. Diffusion and a molecule's landing in its adsorbed state are assumed to have no barrier. An atom joins or leaves a solid, with no barrier, as a bare adatom. On a flat face a lone one usually lies well above the solid, so the last ligand may leave more easily at a real step or island. A metal atom can also do so with one of the face's O, as at a kink, and in a further run with one halogen. Either can give etching, which may or may not be real. Where DFT's layers of a compound film's own elements, or of Al or Zn, gather into islands, atoms also pass straight between those and the solids, which can speed etching as well as growth, though a step's values are a lone adatom's. Other atoms first have to leave theirs.", "simulation": "Our own mean-field rate equations, with 15 sites a nm² and nothing fitted to measurements, ran from the clean face for up to 100 cycles. Residues can go on building up for thousands, so even a growth that isn't marked as still changing may later fall, or stop. By-products never return, one with a metal, Si or B but no C or H leaves no faster than its vapour pressure in that functional allows (where it isn't also a reactant, and the calculated solids and 100 Pa of O2 can make it up; RPBE's is often many powers of ten above the others', and can give false etching), and the face keeps its structure. In a cycle, residues stay on top and block the face, and a solid that their chemical potentials favour is only noted. The precursor was also run by itself, on the steps that all its cycles on this face share, and once more with its metal's carbides, nitrides, oxides and phosphides free to grow and one atomic layer of the film within reach. Any carbon of its own can also become graphite, with no barrier, in a third such run, and in no other. In those three its own O, and its N except on a nitride, are crowded as its other fragments are. No other solid has a surface of its own, so the model can miss the growth of an oxide that ends a real window. The cycles ended sooner only where they repeated exactly, or were very slow to integrate. Any others are marked as still changing if their deposit varied by over 5% plus 0.005 atoms a nm² in the last 30, unless they swing. A swing's mean can depend on the time steps. Bare foreign adatoms that are under 1e-20 a site name no solid, unless the face also holds islands of them, or bare carbon chains.", "crowding": "A fragment's binding weakens as in DFT's layers of it, or of one with the same two or more atoms other than H, and steeply beyond the densest, which a small cell can make too sharp for a large ligand. Any other, and NH3, is raised by the layer's spreading pressure times its van der Waals footprint, and if it's volatile by at most its binding. Any attraction in DFT's layers is left out, unless single atoms gather into islands. A gas with a calculated vapour pressure counts as volatile above 1e-4 Pa, a sharp switch that can itself start or stop the growth. Only this cycle's own layers lend their curves, so another cycle on this face may crowd the same fragment differently. A molecule that may lie on top of the layer takes almost no room, so one that evaporates slowly can pile up past a layer. A metal complex's saddle is raised as its reactants are, and any other by the mean of its two sides. There are no hydrogen bonds between unlike species, so NH3 and H2O are hindered too much. In 5678 of our rev-vdW-DF2 calculations of a fragment or a saddle in a layer of another, made after this rule was chosen, the mean rise was 0.52 eV, and 0.80 eV by this rule, whose mean error was 0.50 eV (77% of the rises' mean size). 40% of those layers were of O, CO, Cl or F, and 75% on pure metals. A full layer can jam, since a step's products need their whole size in it, which can give a false lack of growth. Growth can be very sensitive to those sizes: making one residue 7% smaller cut one cycle's a hundredfold, and giving fragments that differ only in H their own sizes, in place of one, moved some onsets by over 200 K, in several functionals alike. The model also assumes that H crowds only H, that bare metal atoms crowd only each other, that a co-reactant's own O, N, halogen, Si, B, Al or Zn species crowd only each other (but for O beside a halide or oxide precursor), and that all the rest crowd each other. In DFT's layers those groups do crowd each other. The assumption stands in for a real layer's defects and for reactions on top of it, so the groups' amounts can add up to more than a real face holds. One further run has a single group. Where a layer was calculated in two cells, and its lone fragment binds more strongly in the wider one than in the narrower, that gain is left out, as is any smaller repulsion."}, "checks_against_measurements": ["This model missed our pass mark against published processes (70% of each outcome right, and temperatures within 50 K, better than guessing their median and 75% in order). So did an earlier version, whose cases guided its changes. It ran at its own doses, on flat faces, and is fitted to no case, but wasn't built blind to any. Growth counted, self-limited or not, at any temperature that the paper tried, unless one foreign solid stayed favoured. The figures are rev-vdW-DF2's. Its new cases are too few for a pass. Of 6 processes that grew the metal, it grew it in 3, but all of those are just old cases with one more dose. In 6 that grew an oxide or a nitride, it grew no metal, but nothing else either. For 7 precursors, its temperatures of decomposition were a mean 219 K from the published ones (42% of the absolute temperature; +162 K with its sign), or 120 K (23%; +40 K) if their carbon can become graphite, against 85 K for guessing their median. Many of the published ones are only upper bounds, and one is disputed. On the old cases, which are no test of the changes, it grew the metal in 19 of the 24 that did (RPBE in 4, and rev-vdW-DF2 in 2 if every adsorbate crowds every other), and wrongly in 3 of the 11 that didn't. It was off by 78 K (16%; +58 K) in 18 lowest reported temperatures of growth, against 47 K for guessing, and by 267 K (50%; +255 K) in 8 of decomposition, or 126 K (24%; +37 K) with graphite, against 86 K. Temperatures outside 50 to 650 °C count as those ends, and without graphite 9 of the 15 precursors didn't decompose below 650 °C. Most of the processes that grew the metal burn the ligands of Ru, Rh or Ir, and none confirms the model's growth from a chloride, or of a silicide or an aluminide.", "Against the tabulated enthalpies of 26 whole reactions of 12 precursors (halides, carbonyls and RuO₄), for each molecule of precursor, the mean absolute error was 1.57 eV (47% of the mean size) in rev-vdW-DF2, 1.59 (47%) in r²SCAN+rVV10, 1.94 (57%) in optB88-vdW and 1.76 (52%) in RPBE. Every one was too far uphill in every method, so the methods' spread doesn't show this error. VASP repeated three of them in all but RPBE, and was a further 0.05 to 0.36 eV uphill (2% to 13% of the error). In rev-vdW-DF2, 93 differences between them of over 0.3 eV (5.1 on average) were 15% off, and 95% had the right sign. So rev-vdW-DF2 missed our pass mark (0.5 eV and 15%). For 3 that burn two precursors' ligands, the mean absolute error was 5.53 eV (8.9% of the mean size) in rev-vdW-DF2, 4.46 (7.1%) in r²SCAN+rVV10, 5.67 (9.1%) in optB88-vdW and 4.88 (7.8%) in RPBE. So rev-vdW-DF2 missed our pass mark (the same).", "Against 15 barriers of small molecules on Ru, Rh, Ir and NiAl, derived from measurements (three are those of functionals that match molecular beams, one of them RPBE), the mean absolute error was 0.41 eV (46% of the mean size) in rev-vdW-DF2, 0.50 (55%) in r²SCAN+rVV10, 0.35 (39%) in optB88-vdW and 0.16 (18%) in RPBE. On average rev-vdW-DF2 put the 7 from the gas 0.56 eV (77%) too low, the 5 splittings on the surface 0.29 eV (31%) too low and the 3 recombinations 0.28 eV (22%) too high. In rev-vdW-DF2, 29 differences between them of over 0.2 eV (0.87 on average) were 58% off, and 86% had the right sign. So rev-vdW-DF2 missed our pass mark (0.2 eV and 25%, with differences under 50% off and 85% right in sign). RPBE met it. Trends between faces are barely tested. No measured case had a halogen, a precursor or a large ligand, or was on Mo or a silicide.", "Against 9 binding energies of H, O and small molecules on Ru, Rh and Ir, derived from measurements, the mean absolute error was 0.33 eV (29% of the mean size) in rev-vdW-DF2, 0.49 (43%) in r²SCAN+rVV10, 0.33 (29%) in optB88-vdW and 0.29 (25%) in RPBE. In rev-vdW-DF2, all of them were too strong. RPBE's error is mostly that of NH₃ and two alkanes, which it binds too weakly or not at all. In rev-vdW-DF2, 7 differences between them of over 0.2 eV (0.61 on average) were 25% off, and 100% had the right sign. So rev-vdW-DF2 missed our pass mark (0.2 eV and 25%, with differences under 50% off and 85% right in sign). Trends between faces are barely tested. No measured case had a halogen, a precursor or a large ligand, or was on Mo or a compound."], "this_network": {"fragments": 56, "steps": {"with a saddle": 80, "with no saddle on their lowest proposed path": 2, "with an estimated top": 1}, "layers": 12}, "how_steps_are_given": "Each functional's list is the reaction energy and the barrier (electronic, in eV), and log10 of the rate constant per second at 200, 300 and 400 °C. All are for the bare face, and count from reactants that lie apart, so crowding changes them. A rate is the constant times each reactant's coverage, and a landing's is for one site at its dose's pressure. The bonds and the prefactor are rev-vdW-DF2's, and the prefactor goes with the electronic barrier at 300 °C. The lists of fastest steps rank only scissions, chosen transfers and desorption, and not additions or most other reverse steps, which may be faster.", "cycle": {"simulation": "rev-vdW-DF2's at 500 °C", "outcome": "self-limited growth, with solid C favoured", "its last cycle's balance for each Rh atom, to two figures, without traces but with side reactions, which an endless supply of gas can make huge": "RhCp(CO)2(g) + 0.98 CH3OH(g) → Rh(s) + 0.89 HCHO(g) + 2.5 C2H2(g) + 2.1 CO(g) + 1.1 H2(g)", "route": "One closed route along that cycle's net flows, for one unit of Rh. Others run beside it, so its net reaction needn't be the balance. On balance this route takes up no CH3OH.", "net": {"reaction": "RhCp(CO)2(g) → Rh(s) + 5/2 C2H2(g) + 2 CO(g)", "electronic energy, and free energy at 200, 300 and 400 °C with each gas at 1 bar, in eV": {"rev-vdW-DF2": [6.61, 3.69, 3.15, 2.61], "r²SCAN+rVV10": [6.97, 4.06, 3.51, 2.97], "optB88-vdW": [6.37, 3.45, 2.91, 2.36], "RPBE": [6.19, 3.27, 2.73, 2.19]}, "agreement": "The functionals agree on the sign at 300 °C, where they differ by up to 0.78 eV, or 25% of its mean size.", "by_other_methods": {"about": "Enthalpy at 298 K, partly from measurement. The gases and the solid's free atoms are in each method, in Gaussians, with rev-vdW-DF2's vibrations. The atoms condense by their elements' measured enthalpies of sublimation (CRC Handbook, 2000), and a compound forms from its elements in rev-vdW-DF2. It has no spin–orbit coupling, whose lowering of a heavy atom would put deposition further downhill. No rate or simulation uses it. Against the tabulated enthalpies of 12 reductions of gaseous halides and oxides by H₂, the mean absolute error was 0.46 eV (20% of the mean size) in ωB97M-V, 0.55 (23%) in ωB97M(2) and 0.35 (15%) in CCSD(T). So ωB97M-V missed our pass mark (0.5 eV and 15%). On the 26 reactions by which the slabs' methods were checked, the mean absolute error was 0.72 eV (21% of the mean size) in ωB97M-V, 0.85 (25%) in ωB97M(2) and 0.32 (9.4%) in CCSD(T). On the 3 that burn ligands, the mean absolute error was 1.68 eV (2.7% of the mean size) in ωB97M-V, 1.68 (2.7%) in ωB97M(2) and 0.32 (2.1%) in CCSD(T) (on the 1 that gave a value). No scored case had Rh or Ir.", "enthalpy_at_25_°C_eV": {"CCSD(T)": 5.28, "ωB97M-V": 5.01, "ωB97M(2)": 5.7}}}, "doses": [{"dose": "RhCp(CO)2", "sum": "RhCp(CO)2(g) → Rh(s) + 5/2 C2H2(g) + 2 CO(g)", "steps": [{"step": "RhCp(CO)2(g) → RhCp(CO)2*", "rev-vdW-DF2": [-4.8, 0.0, 3.7, 3.7, 3.7], "r²SCAN+rVV10": [-5.38, 0.0, 3.7, 3.7, 3.7], "optB88-vdW": [-4.64, 0.0, 3.7, 3.7, 3.7], "RPBE": [-2.58, 0.0, 3.7, 3.7, 3.7]}, {"step": "RhCp(CO)2* → RhCp(CO)* + CO*", "rev-vdW-DF2": [-0.29, 0.18, 11.1, 11.4, 11.7], "r²SCAN+rVV10": [-0.33, 0.18, 11.1, 11.4, 11.7], "optB88-vdW": [-0.32, 0.16, 11.3, 11.6, 11.8], "RPBE": [-0.39, 0.13, 11.6, 11.9, 12.1], "bonds_at_the_saddle": "Rh–C 2.52 Å", "log10_prefactor": 13.0}, {"step": "RhCp(CO)* → Rh(Cp)* + CO*", "rev-vdW-DF2": [-0.15, 0.36, 9.3, 9.9, 10.4], "r²SCAN+rVV10": [-0.14, 0.35, 9.4, 10.1, 10.5], "optB88-vdW": [-0.15, 0.37, 9.3, 9.9, 10.4], "RPBE": [-0.25, 0.34, 9.6, 10.2, 10.6], "bonds_at_the_saddle": "Rh–C 2.70 Å", "log10_prefactor": 13.1}, {"step": "Rh(Cp)* → Rh* + (Cp)*", "rev-vdW-DF2": [0.12, 0.44, 8.0, 8.8, 9.4], "r²SCAN+rVV10": [0.14, 0.46, 7.9, 8.7, 9.3], "optB88-vdW": [0.11, 0.43, 8.1, 8.9, 9.5], "RPBE": [0.16, 0.58, 6.6, 7.6, 8.4], "bonds_at_the_saddle": "Rh–C 2.90 Å", "log10_prefactor": 12.7}, {"step": "(Cp)* → cyclo[CCHCHCHCH]* + H*", "rev-vdW-DF2": [0.12, 0.76, 6.8, 8.0, 8.8], "r²SCAN+rVV10": [-0.07, 0.64, 8.1, 9.1, 9.7], "optB88-vdW": [0.25, 0.91, 5.2, 6.7, 7.7], "RPBE": [0.53, 1.18, 2.4, 4.4, 5.7], "bonds_at_the_saddle": "C–H 1.58 Å", "log10_prefactor": 14.7}, {"step": "cyclo[CCHCHCHCH]* → cyclo[CCCHCHCH]* + H*", "rev-vdW-DF2": [0.24, 0.83, 5.5, 6.8, 7.7], "r²SCAN+rVV10": [0.27, 0.91, 4.6, 6.1, 7.1], "optB88-vdW": [0.27, 0.9, 4.8, 6.2, 7.3], "RPBE": [0.31, 0.83, 5.5, 6.8, 7.8], "bonds_at_the_saddle": "C–H 1.57 Å", "log10_prefactor": 14.1}, {"step": "cyclo[CCCHCHCH]* → CCHCHCHC*", "rev-vdW-DF2": [-1.0, 0.44, 9.0, 9.8, 10.3], "r²SCAN+rVV10": [-1.07, 0.44, 9.1, 9.8, 10.4], "optB88-vdW": [-1.0, 0.48, 8.6, 9.4, 10.0], "RPBE": [-1.07, 0.36, 9.9, 10.5, 10.9], "bonds_at_the_saddle": "C–C 1.85 Å", "log10_prefactor": 13.7}, {"step": "CCHCHCHC* → CHCHC* + CHC*", "rev-vdW-DF2": [-0.08, 1.17, 1.4, 3.5, 5.0], "r²SCAN+rVV10": [-0.24, 1.15, 1.6, 3.7, 5.1], "optB88-vdW": [-0.01, 1.24, 0.7, 2.9, 4.4], "RPBE": [-0.09, 1.22, 0.9, 3.0, 4.6], "bonds_at_the_saddle": "C–C 2.01 Å", "log10_prefactor": 13.8}, {"step": "CHCHC* → CHC* + CH*", "rev-vdW-DF2": [-0.37, 1.21, 0.7, 2.9, 4.4], "r²SCAN+rVV10": [-0.51, 1.26, 0.2, 2.5, 4.1], "optB88-vdW": [-0.24, 1.28, -0.1, 2.3, 3.9], "RPBE": [-0.22, 1.25, 0.3, 2.5, 4.1], "bonds_at_the_saddle": "C–C 1.70 Å", "log10_prefactor": 13.5}, {"step": "CO* → CO(g)", "times": "2", "rev-vdW-DF2": [2.17, 2.17, -6.7, -2.8, -0.1], "r²SCAN+rVV10": [2.37, 2.37, -8.8, -4.5, -1.6], "optB88-vdW": [2.11, 2.11, -6.1, -2.3, 0.3], "RPBE": [1.76, 1.76, -2.3, 0.9, 3.0], "log10_prefactor": 16.3}, {"step": "CH* → C* + H*", "rev-vdW-DF2": [-0.16, 0.72, 6.8, 7.9, 8.7], "r²SCAN+rVV10": [-0.24, 0.72, 6.8, 7.9, 8.7], "optB88-vdW": [-0.09, 0.81, 5.8, 7.1, 8.0], "RPBE": [-0.11, 0.77, 6.2, 7.5, 8.3], "bonds_at_the_saddle": "C–H 1.37 Å", "log10_prefactor": 14.2}, {"step": "2 C* → C2*", "times": "1/2", "rev-vdW-DF2": [0.57, 2.02, -8.1, -4.4, -1.8], "r²SCAN+rVV10": [0.72, 2.25, -10.6, -6.4, -3.5], "optB88-vdW": [0.42, 1.91, -7.0, -3.4, -1.0], "RPBE": [0.5, 1.9, -6.9, -3.4, -0.9], "bonds_at_the_saddle": "C–C 1.93 Å", "log10_prefactor": 13.3}, {"step": "C2* + H* → CHC*", "times": "1/2", "rev-vdW-DF2": [-0.39, 0.66, 6.0, 7.2, 8.1], "r²SCAN+rVV10": [-0.32, 0.73, 5.3, 6.6, 7.6], "optB88-vdW": [-0.44, 0.67, 5.9, 7.2, 8.0], "RPBE": [-0.48, 0.65, 6.1, 7.3, 8.2], "bonds_at_the_saddle": "C–H 1.56 Å", "log10_prefactor": 13.1}, {"step": "CHC* + H* → C2H2*", "times": "5/2", "rev-vdW-DF2": [0.43, 0.64, 6.3, 7.5, 8.3], "r²SCAN+rVV10": [0.5, 0.68, 5.8, 7.1, 8.0], "optB88-vdW": [0.37, 0.65, 6.1, 7.3, 8.2], "RPBE": [0.44, 0.64, 6.2, 7.4, 8.3], "bonds_at_the_saddle": "C–H 1.55 Å", "log10_prefactor": 13.1}, {"step": "C2H2* → C2H2(g)", "times": "5/2", "rev-vdW-DF2": [3.15, 3.15, -16.0, -10.2, -6.2], "r²SCAN+rVV10": [3.5, 3.5, -19.7, -13.3, -8.8], "optB88-vdW": [2.98, 2.98, -14.2, -8.7, -4.9], "RPBE": [2.25, 2.25, -6.4, -2.3, 0.5], "log10_prefactor": 17.5}, {"step": "Rh* → Rh(s)", "reaction_energy_eV": {"rev-vdW-DF2": -0.4, "r²SCAN+rVV10": -0.39, "optB88-vdW": -0.38, "RPBE": -0.34}}]}]}, "competing_reactions": {"fastest_steps_of_each_reactant_and_ligand": {"RhCp(CO)2*": [{"step": "RhCp(CO)2* → RhCp(CO)* + CO*", "values": "as above"}, {"step": "RhCp(CO)2* → Rh(CO)2* + (Cp)*", "note": "Its lowest proposed path had no saddle. Any further barrier is the height of a pose on that path over the lowest one.", "rev-vdW-DF2": [-0.16, 0.31, 10.7, 11.4, 11.9], "r²SCAN+rVV10": [-0.19, 0.36, 10.1, 10.9, 11.5], "optB88-vdW": [-0.18, 0.23, 11.6, 12.1, 12.5], "RPBE": [-0.25, 0.14, 12.5, 12.8, 13.1], "log10_prefactor": 14.1}, {"step": "RhCp(CO)2* → Rh(cyclo[CCHCHCHCH])(CO)2* + H*", "rev-vdW-DF2": [0.12, 0.51, 8.5, 9.3, 9.9], "r²SCAN+rVV10": [0.08, 0.52, 8.4, 9.2, 9.8], "optB88-vdW": [0.16, 0.56, 8.0, 8.9, 9.5], "RPBE": [0.3, 0.59, 7.6, 8.6, 9.3], "bonds_at_the_saddle": "C–H 1.79 Å", "log10_prefactor": 13.8}, {"step": "RhCp(CO)2* → RhCp(CO)2(g)", "rev-vdW-DF2": [4.8, 4.8, -32.6, -23.7, -17.5], "r²SCAN+rVV10": [5.38, 5.38, -38.8, -28.8, -21.8], "optB88-vdW": [4.64, 4.64, -31.0, -22.3, -16.3], "RPBE": [2.58, 2.58, -9.0, -4.2, -0.8], "log10_prefactor": 18.5}], "CH3OH*": [{"step": "CH3OH* → CH3O* + H*", "rev-vdW-DF2": [-0.51, 0.51, 9.2, 9.9, 10.3], "r²SCAN+rVV10": [-0.6, 0.54, 9.0, 9.6, 10.1], "optB88-vdW": [-0.51, 0.58, 8.6, 9.3, 9.8], "RPBE": [-0.41, 0.71, 7.1, 8.1, 8.8], "bonds_at_the_saddle": "O–H 1.38 Å", "log10_prefactor": 14.4}, {"step": "CH3OH* → CH3OH(g)", "rev-vdW-DF2": [0.82, 0.82, 7.8, 9.1, 10.0], "r²SCAN+rVV10": [0.98, 0.98, 6.0, 7.7, 8.8], "optB88-vdW": [0.85, 0.85, 7.4, 8.8, 9.8], "RPBE": [0.2, 0.2, 13.0, 13.1, 13.1], "log10_prefactor": 16.3}, {"step": "CH3OH* → CH2OH* + H*", "rev-vdW-DF2": [-0.35, 0.46, 8.4, 8.9, 9.3], "r²SCAN+rVV10": [-0.45, 0.42, 8.8, 9.3, 9.6], "optB88-vdW": [-0.28, 0.57, 7.1, 7.9, 8.5], "RPBE": [-0.16, 0.68, 6.0, 7.0, 7.7], "bonds_at_the_saddle": "C–H 1.45 Å", "log10_prefactor": 12.9}], "(Cp)*": [{"step": "(Cp)* → cyclo[CCHCHCHCH]* + H*", "values": "as above"}], "CO*": [{"step": "CO* → C* + O*", "rev-vdW-DF2": [0.45, 1.7, -5.8, -2.8, -0.6], "r²SCAN+rVV10": [0.34, 1.67, -5.5, -2.5, -0.4], "optB88-vdW": [0.59, 1.78, -6.7, -3.5, -1.2], "RPBE": [0.75, 2.07, -9.8, -6.0, -3.4], "bonds_at_the_saddle": "C–O 2.04 Å", "log10_prefactor": 12.2}, {"step": "CO* → CO(g)", "values": "as above"}]}, "the_precursor_alone": {"about": "One dose and purge of the precursor on the clean face at 400 °C, in rev-vdW-DF2's simulation.", "gases_given_off_less_taken_up_per_nm2": {"CO(g)": 7.3, "H2(g)": 4.8, "RhCp(CO)2(g)": -3.6, "C2H2(g)": 0.66}, "left_on_each_nm2": {"CHCHC*": 2.9, "C2*": 2.5, "C*": 0.71, "CCHCHCHC*": 0.48}, "one_of_its_routes": "RhCp(CO)2(g) → Rh(s) + CHCHC* + 2 CO(g) + 3/2 H2(g) + C2*", "steps": [{"step": "RhCp(CO)2(g) → RhCp(CO)2*", "values": "as above"}, {"step": "RhCp(CO)2* → RhCp(CO)* + CO*", "values": "as above"}, {"step": "RhCp(CO)* → Rh(Cp)* + CO*", "values": "as above"}, {"step": "Rh(Cp)* → Rh* + (Cp)*", "values": "as above"}, {"step": "(Cp)* → cyclo[CCHCHCHCH]* + H*", "values": "as above"}, {"step": "cyclo[CCHCHCHCH]* → cyclo[CCCHCHCH]* + H*", "values": "as above"}, {"step": "cyclo[CCCHCHCH]* → CCHCHCHC*", "values": "as above"}, {"step": "CCHCHCHC* → CHCHC* + CHC*", "values": "as above"}, {"step": "CHC* → C2* + H*", "rev-vdW-DF2": [0.39, 1.05, 3.4, 5.1, 6.4], "r²SCAN+rVV10": [0.32, 1.05, 3.4, 5.2, 6.4], "optB88-vdW": [0.44, 1.11, 2.7, 4.6, 5.9], "RPBE": [0.48, 1.13, 2.5, 4.5, 5.8], "bonds_at_the_saddle": "C–H 1.56 Å", "log10_prefactor": 14.4}, {"step": "CO* → CO(g)", "times": "2", "values": "as above"}, {"step": "2 H* → H2*, with no saddle by assumption", "times": "3/2", "note": "Many starts of H2* fell apart as they relaxed on the learned potential PET-MAD, so the simulation lets it split and rejoin with no saddle, beside any path that has one. DFT didn't test that.", "reaction_energy_eV": {"rev-vdW-DF2": 0.54, "r²SCAN+rVV10": 0.6, "optB88-vdW": 0.52, "RPBE": 0.48}}, {"step": "H2* → H2(g)", "times": "3/2", "rev-vdW-DF2": [0.59, 0.59, 8.3, 9.3, 10.0], "r²SCAN+rVV10": [0.75, 0.75, 6.5, 7.8, 8.7], "optB88-vdW": [0.52, 0.52, 9.0, 9.8, 10.4], "RPBE": [0.38, 0.38, 10.5, 11.1, 11.5], "log10_prefactor": 14.4}, {"step": "Rh* → Rh(s)", "values": "as above"}]}, "by_thermodynamics": {"about": "Each reactant's most favourable overall reaction by itself or with the film, whatever its rate, among the calculated solids and this network's gases, by rev-vdW-DF2's free energy at 300 °C.", "RhCp(CO)2": {"reaction": "RhCp(CO)2(g) → Rh(s) + 19/4 C(s) + CO2(g) + 5/4 CH4(g)", "electronic energy, and free energy at 200, 300 and 400 °C with each gas at 1 bar, in eV": {"rev-vdW-DF2": [-3.49, -3.92, -4.01, -4.08], "r²SCAN+rVV10": [-3.61, -4.04, -4.12, -4.2], "optB88-vdW": [-3.52, -3.95, -4.04, -4.11], "RPBE": [-2.49, -2.91, -3.0, -3.07]}, "agreement": "The functionals agree on the sign at 300 °C, where they differ by up to 1.12 eV, or 30% of its mean size."}, "CH3OH": {"reaction": "CH3OH(g) → 1/4 CO2(g) + 3/4 CH4(g) + 1/2 H2O(g)", "electronic energy, and free energy at 200, 300 and 400 °C with each gas at 1 bar, in eV": {"rev-vdW-DF2": [-0.68, -0.99, -1.04, -1.09], "r²SCAN+rVV10": [-0.7, -1.01, -1.06, -1.11], "optB88-vdW": [-0.68, -0.99, -1.04, -1.1], "RPBE": [-0.78, -1.09, -1.15, -1.2]}, "agreement": "The functionals agree on the sign at 300 °C, where they differ by up to 0.11 eV, or 10% of its mean size."}}, "decomposition_in_the_gas": {"method": "Single points in Gaussian bases in our DFT code, on PBE0-D3(BJ) structures, for the single steps that a search with the learned potential OrbMol-v2 found likeliest. Saddles have transition-state theory's rates, and bonds that break without one a ceiling, from rejoining at every collision. The rates are for 10 Pa of the vapour in 100 Pa of N2, and are forward ones alone, so less is lost where the products rejoin. Surfaces, chains and routes of several steps aren't counted, and can be far faster. Against 5 measured rates of silanes' and aluminium alkyls' eliminations at high pressure, the rates were off by a mean factor of 18.1 in ωB97M-V, 19.8 in PBE0-D3(BJ) and 86.0 in r²SCAN-D4. As free-energy barriers, in ωB97M-V, 8 differences between them of over 0.2 eV (0.68 on average) were 29% off, and 100% had the right sign. So ωB97M-V missed our pass mark (tenfold, with differences under 50% off and 85% right in sign). No transition metal's rate was checked, nor the slowing at low pressure. These rates aren't in the simulation.", "RhCp(CO)2": {"fastest_at_400_°C": "RhCp(CO)2 → RhCp(CO) + CO", "log10 of a ceiling on the calculated channels' forward rate per second at 200, 300 and 400 °C": {"ωB97M-V": [-5.1, -1.1, 1.8], "PBE0-D3(BJ)": [-8.3, -3.7, -0.5], "r²SCAN-D4": [-9.8, -5.0, -1.6], "ωB97M(2)": [-7.9, -3.4, -0.2], "CCSD(T)": [-7.0, -2.6, 0.5]}}, "CH3OH": {"fastest_at_400_°C": "CH3OH → CH3 + OH", "log10 of a ceiling on the calculated channels' forward rate per second at 200, 300 and 400 °C": {"ωB97M-V": [-27.2, -20.1, -15.0], "PBE0-D3(BJ)": [-26.3, -19.3, -14.4], "r²SCAN-D4": [-24.5, -17.9, -13.2], "ωB97M(2)": [-27.5, -20.3, -15.2], "CCSD(T)": [-26.8, -19.7, -14.8]}}}}, "simulated_growth": {"about": "Simulated every 25 °C. Growth is the metal's atoms a nm² in the last cycle, and counts from 0.15. It's unlimited, as in chemical vapour deposition, if it's over 30 or if a dose of the precursor by itself still deposits over a quarter as much after 200 to 1,900 s of it, on the shared steps, which lack any traps or routes that this cycle's add. That deposit may then still be changing, by tenfold or more. What one reactant deposits otherwise is named at about that share, and etching is a net loss of the metal. Such rates assume an endless supply of gas. Self-limited growth needn't be saturated, since the cycle may clear the residues that stop a reactant by itself. A window is where growth is self-limited, the metal's share of the deposit is within 9 at.% of the film's, the precursor doesn't go on depositing with its residues, and no foreign solid is named. One is named only if it's favoured at the end of every dose (in unlimited growth, of the precursor's), among the elements and the incomplete set of compounds, nearly all binary, that were calculated. The face also has to hold over one atom a nm² of each of its foreign elements, even if only in whole ligands, so a solid may be favoured within a window too. Of several, the one that gains most for each of its atoms is named, though another may be more stable. All four functionals put every checked deposition from a halide, a carbonyl or RuO4 too far uphill, by about half of its enthalpy's mean size, so a lack of growth, or etching, may be false even where they agree.", "doubt": "In the model all sites are alike, and each fragment and top has the best place that was found, so on this face every site can act as the step's edge, and the terraces have no paths of their own. As the precursor lands, a ligand already lets go of much of its hold on the metal, so its binding includes that, and its first barriers aren't those of the whole molecule. Whether a search finds such a form is partly chance, and can make similar precursors' binding differ by over 2 eV. The precursor's carbon has no sink in the model's main runs, so any that stays shuts the face, and limits the growth by assumption. A lack of deposition by the precursor alone, or a window's upper end, is therefore no sign that it's stable. In the other limit, if its carbon can also become graphite with no barrier, which may be too easy, the precursor alone first goes on depositing at 350 °C in rev-vdW-DF2. Only bare C atoms and chains become graphite, so any other fragments can jam the face, and delay that by over 100 K.", "rev-vdW-DF2": {"outcomes": {"50 to 475 °C": "no growth of Rh, with solid C favoured", "500 to 650 °C": "self-limited growth, with solid C favoured"}, "°C": [100, 150, 200, 250, 300, 350, 400], "Rh in a cycle": [0, 0, 0, 0, 0, 0.011, 0.034], "Rh from the precursor alone, with no sink for its carbon": [0, 0, 0, 0, 0, 0, 0.025], "Rh from the precursor alone, if its residues can form solids, and its carbon graphite, with no barrier": [0, 0, 0.008, 0, 0, 5.7, 5.9], "C left in broken ligands by its first dose": [19, 19, 19, 19, 18, 18, 17], "at_400_°C_where_the_cycles_give_no_growth": {"left_on_each_nm2": {"C2*": 7.2, "C*": 1.2, "CHCHC*": 0.24}, "most_limiting_step": "CH3OH* → CH3O* + H*, in the dose and purge of CH3OH. Its barrier on the bare face is 0.51 eV. Made ten times faster both ways, it raises the growth a few cycles later from 0.034 to 0.13, the most of 16 tried that pile up no residue. Over the last 20 of 200 more cycles the mean growth is 0.16 with that haste, and 0.034 without."}}, "r²SCAN+rVV10": {"outcomes": {"50 to 475 °C": "no growth of Rh, with solid C favoured", "500 to 650 °C": "self-limited growth, with solid C favoured"}, "°C": [100, 150, 200, 250, 300, 350, 400], "Rh in a cycle": [0, 0, 0, 0, 0, 0, 0.021], "Rh from the precursor alone, with no sink for its carbon": [0, 0, 0, 0, 0, 0, 0], "Rh from the precursor alone, if its residues can form solids, and its carbon graphite, with no barrier": [0, 0, 0.011, 0, 0, 0, 5.7], "C left in broken ligands by its first dose": [15, 19, 19, 19, 18, 18, 17], "at_400_°C_where_the_cycles_give_no_growth": {"left_on_each_nm2": {"C2*": 4.0, "CHCHC*": 2.1, "C*": 1.1, "CCHCHCHC*": 0.17}, "most_limiting_step": "C2H2* → C2H2(g), in the dose and purge of CH3OH. Its barrier on the bare face is 3.50 eV. Made ten times faster both ways, it raises the growth a few cycles later from 0.021 to 0.08, the most of 16 tried that pile up no residue. Over the last 20 of 200 more cycles the mean growth is 0.087 with that haste, and 0.021 without."}}, "optB88-vdW": {"outcomes": {"50 to 375 °C": "no growth of Rh, with solid C favoured", "400 to 650 °C": "self-limited growth, with solid C favoured"}, "°C": [100, 150, 200, 250, 300, 350, 400], "Rh in a cycle": [0, 0, 0, 0, 0, 0.03, 0.17], "Rh from the precursor alone, with no sink for its carbon": [0, 0, 0, 0, 0, 0.0073, 0.031], "Rh from the precursor alone, if its residues can form solids, and its carbon graphite, with no barrier": [0, 0, 0.0061, 0, 0, 5.7, 5.8], "earlier_cycles_that_did_grow_where_the_last_doesn't,_if_ten_or_more": {"50 °C": 10}, "C left in broken ligands by its first dose": [19, 19, 19, 19, 18, 17, 17], "at_375_°C_where_the_cycles_give_no_growth": {"left_on_each_nm2": {"C2*": 3.9, "CHCHC*": 2.1, "C*": 0.88, "CCHCHCHC*": 0.35}, "most_limiting_step": "None was confirmed. Making CHCHC* → CHC* + CH* ten times faster both ways raises the growth a few cycles later from 0.087 to 0.19, the most of 13 tried that pile up no residue, but that gain fades. Over the last 20 of 200 more cycles the mean growth is 0.11 with that haste, and 0.079 without. No other step was followed so long."}}, "RPBE": {"outcomes": {"50 °C": "no growth of Rh", "75 to 650 °C": "no growth of Rh, with solid C favoured"}, "°C": [100, 150, 200, 250, 300, 350, 400], "Rh in a cycle": [0, 0, 0, 0, 0, 0, 0], "Rh from the precursor alone, with no sink for its carbon": [0, 0.008, 0, 0, 0, 0.011, 0], "Rh from the precursor alone, if its residues can form solids, and its carbon graphite, with no barrier": [0.011, 0, 0, 0, 7.2, 6.4, 8.7], "C left in broken ligands by its first dose": [5.0, 14, 14, 14, 14, 14, 12], "at_400_°C_where_the_cycles_give_no_growth": {"left_on_each_nm2": {"C*": 5.4, "C2*": 2.6, "Rh*": 0.079}, "most_limiting_step": "None was confirmed. Making RhCp(CO)2* → RhCp(CO)* + CO* ten times faster both ways raises the growth a few cycles later from 0.0007 to 0.0042, the most of 15 tried that pile up no residue, but that gain fades. Over the last 20 of 200 more cycles the mean growth is 0.0007 with that haste, and 0.00036 without. No other step was followed so long."}}, "rev-vdW-DF2, if every adsorbate crowds every other": {"50 to 375 °C": "no growth of Rh, with solid C favoured", "400 to 475 °C": "unlimited growth, with solid C favoured", "500 to 650 °C": "self-limited growth, with solid C favoured"}}, "one_simulated_cycle": {"about": "Cycle 17 of rev-vdW-DF2's simulation at 500 °C, on each nm². Only the largest amounts are given.", "doses": [{"dose": "RhCp(CO)2", "gases_given_off_less_taken_up": {"CO(g)": 0.44, "C2H2(g)": 0.39, "RhCp(CO)2(g)": -0.22, "H2(g)": 0.16}, "left_after_its_purge": {"C2*": 7.0, "C*": 1.6, "Rh*": 0.063}}, {"dose": "CH3OH", "gases_given_off_less_taken_up": {"CH3OH(g)": -0.22, "HCHO(g)": 0.2, "C2H2(g)": 0.16, "H2(g)": 0.074, "CO(g)": 0.02}, "left_after_its_purge": {"C2*": 6.8, "C*": 1.7, "Rh*": 0.063}}]}, "simulated_window_up_to_400_°C": {"rev-vdW-DF2": "none", "r²SCAN+rVV10": "none", "optB88-vdW": "none", "RPBE": "none", "agreement": "No functional has one.", "rev-vdW-DF2, if every adsorbate crowds every other": "none", "self-limited growth, without the window's other conditions": {"rev-vdW-DF2": "none", "r²SCAN+rVV10": "none", "optB88-vdW": "400 °C", "RPBE": "none"}}}